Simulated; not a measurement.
{"formula": "Li3Sc2PuTe6", "space_group": "C2/m", "property": "orbital make-up of the electronic states", "method": {"name": "r²SCAN+rVV10, with Löwdin's projections of the states", "program": "our DFT code", "known_error": "In our tests on 61 crystals, our DFT code and VASP agreed within 0.05 eV on a centre and 1 point on a share nine times in ten, but another choice of orbitals often changes a share by 10 to 60% of itself, and typically moves a centre by 0.1 eV, or by 0.3 for an early metal's d and 0.7 for a metal's p."}, "notes": ["Our DFT code projects the states on free atoms' orbitals, made orthogonal by Löwdin's method, and our own script averages over energy, so counts and shares are approximate.", "A shell's centre is the mean energy of the middle 80% of its filled states, over all its element's atoms, and its marks are the means around their 10% and 90% points. Its count includes its share of the bonds, so a formally empty shell has one too.", "Energies are from the valence-band top, and states are counted down to −12 eV, or −17 for Sc 3d, Pu 6d, Te 5s and Te 5p. A shell may have gaps between its marks, so its centre is a mean and needn't be a level. Weight in a distant band can pull a mark far out, and the centre too.", "In reality the 5f states of Pu are much changed by spin–orbit coupling and by correlation, which are left out, so their figures are only a rough guide.", "The shares of the highest filled and the lowest empty state are means over any states that are degenerate with them. Those within 0.3 eV can differ, since a flatter band nearby can outweigh that state.", "The rest of the states lies in shells that aren't named, such as most elements' outer s, or in no orbital, as between the atoms. Most metals' empty p shells aren't projected on, so their neighbours' counts and shares take in part of that weight.", "The d shells of Sc and Pu are wide enough to take in part of the neighbours' states, so their weight in the filled states can be too high.", "These states are calculated without spin–orbit coupling, which would split Te 5p.", "The remaining notes are on the crystal's structure and ground state.", "A partly filled 5f shell has several states in r²SCAN, and a calculation can end in one that is up to 0.1 eV per atom above the lowest, with another gap and another ranking of the magnetic orders.", "With moments on an open 5f shell, the gap in r²SCAN+rVV10 was typically one to two thirds of HSE06's in our tests, both without spin–orbit coupling, which may narrow them.", "r²SCAN+rVV10 can choose the wrong magnetic order, or give one to a crystal that really has none."], "caution": "The crystal's structure or ground state is in some doubt; see the notes after the results.", "values": {"filled_shells": {"Sc 3d": {"electrons_per_atom": 1.6, "centre_eV": -2.32, "lower_mark_eV": null, "upper_mark_eV": -1.2}, "Pu 6d": {"electrons_per_atom": 2.2, "centre_eV": null, "lower_mark_eV": null, "upper_mark_eV": -1.5}, "Pu 5f": {"electrons_per_atom": 5.4, "centre_eV": -0.78, "lower_mark_eV": -1.8, "upper_mark_eV": -0.3}, "Te 5s": {"electrons_per_atom": 1.7, "centre_eV": -10.74, "lower_mark_eV": -11.2, "upper_mark_eV": -9.6}, "Te 5p": {"electrons_per_atom": 4.8, "centre_eV": -2.35, "lower_mark_eV": -3.8, "upper_mark_eV": -1.0}}, "shares_within_0.3_eV_of_the_valence_band_top_percent": {"Pu 5f": 82, "Te 5p": 16, "Sc 3d": 2, "the rest": 1}, "shares_within_0.3_eV_of_the_conduction_band_bottom_percent": {"Pu 5f": 81, "Te 5p": 9, "Sc 3d": 7, "Pu 6d": 1, "the rest": 2}, "shares_of_the_highest_filled_state_percent": {"Te 5p": 76, "Pu 5f": 20, "Sc 3d": 2, "the rest": 2}, "shares_of_the_lowest_empty_state_percent": {"Pu 5f": 89, "Sc 3d": 5, "Te 5p": 4, "the rest": 2}}, "structure": {"cell": {"a": 7.334, "b": 12.786, "c": 7.353, "beta": 109.7}, "sites": [["Li", "2a", 0, 0, 0], ["Li", "4g", 0, 0.3383, 0], ["Sc", "4h", 0, 0.1672, 0.5], ["Pu", "2d", 0, 0.5, 0.5], ["Te", "4i", 0.2332, 0, 0.749], ["Te", "8j", 0.242, 0.1755, 0.2517]], "relaxed_in": "r²SCAN+rVV10", "starting_structure": "a calculated one from the Alexandria database"}, "ground_state": {"method": "r²SCAN+rVV10", "program": "our DFT code", "energy_above_hull_meV_per_atom": 20, "magnetic_order": "antiferromagnetic"}, "notes_on_the_results": {"notes": ["Part of Pu 6d lies far down, among the s bands, which pull its lower mark down to −10.8 eV, and can pull its centre too, which comes out at −4.01 eV, so neither is given as a value.", "Part of Sc 3d lies far down, among the s bands, which pull its lower mark down to −6.6 eV, so that isn't given as a value.", "The remaining notes are on the crystal's structure and ground state.", "The ground state's moments on plutonium are the spins alone, without the orbital moments that spin–orbit coupling brings. The real moments on plutonium, and their order, may be quite different, or they may vanish.", "The ground state's band edges weren't searched for again with spin–orbit coupling, so its gap with that may be too wide."]}, "run_times": {"this_property": ["Our DFT code, r²SCAN+rVV10 single point with density of states (24 atoms, 60 k-points, 280-point k-mesh for the density of states, spin-polarised): 21 min on 16 vCPUs (Intel Xeon)."]}}